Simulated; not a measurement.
{"formula": "LiMgAlH6", "space_group": "P321", "property": "dielectric response", "method": {"name": "r²SCAN perturbation theory, at 0 K", "program": "dft", "known_error": "In our tests against measurements, in r²SCAN, electronic permittivities of main-group and closed-shell compounds were typically 4% too high (65 crystals), and static ones under 20 were 4% off (85, mostly measured at room temperature)."}, "notes": ["The indices and the reflectance, at normal incidence, hold well below the gap and above the vibrations, and the polarisability is by Clausius and Mossotti's relation. A single permittivity is a mean over directions, and the single index and the reflectance follow from the mean electronic permittivity. The principal indices are listed lowest first, and the birefringence is their spread.", "Tensors have x along a and y in the plane of a and b, and a Born tensor is that of the atom at its site's listed position, with a row for each direction of the field. An element's sites are numbered in the structure's order.", "The listed frequencies are harmonic, at Γ and transverse, with each degenerate set given once. Stability away from Γ wasn't calculated.", "The static permittivity is for a cell that keeps its shape, so it leaves out any part from a piezoelectric strain.", "The remaining notes are on the crystal's structure and ground state.", "The gap in r²SCAN is typically 20 to 30% too narrow, by our tests."], "values": {"static_permittivity": 9.49, "electronic_permittivity": 3.75, "ionic_permittivity": 5.75, "refractive_index": 1.94, "principal_refractive_indices": [1.912, 1.947, 1.947], "birefringence": 0.035, "reflectance_below_the_gap": 0.102, "electronic_polarisability_Å3_per_formula_unit": 9.05, "static_permittivity_tensor": [[9.57, 0, 0], [0, 9.57, 0], [0, 0, 9.33]], "electronic_permittivity_tensor": [[3.79, 0, 0], [0, 3.79, 0], [0, 0, 3.66]], "born_charges_e": [{"site": "Li", "mean": 1.03, "tensor": [[1.09, 0, 0], [0, 1.07, -0.03], [0, -0.09, 0.94]]}, {"site": "Mg", "mean": 2.04, "tensor": [[2.01, 0, 0], [0, 2.07, -0.05], [0, -0.18, 2.03]]}, {"site": "Al1", "mean": 2.19, "tensor": [[2.33, 0, 0], [0, 2.33, 0], [0, 0, 1.9]]}, {"site": "Al2", "mean": 2.3, "tensor": [[2.34, 0.02, 0], [-0.02, 2.34, 0], [0, 0, 2.24]]}, {"site": "H1", "mean": -0.87, "tensor": [[-0.9, 0.17, 0.17], [0.17, -0.93, -0.01], [0.2, -0.04, -0.78]]}, {"site": "H2", "mean": -0.9, "tensor": [[-1.02, -0.11, 0.29], [-0.1, -0.8, 0.02], [0.27, 0.01, -0.89]]}, {"site": "H3", "mean": -0.89, "tensor": [[-1.02, 0.05, -0.28], [0.07, -0.78, -0.02], [-0.29, -0.01, -0.88]]}], "infrared_active_frequencies_cm-1": [163, 167, 196, 200, 209, 254, 262, 283, 304, 329, 345, 379, 379, 522, 572, 600, 601, 656, 736, 769, 826, 844, 909, 974, 1019, 1059, 1062, 1064, 1098, 1158, 1210, 1361, 1373, 1423, 1445, 1465, 1515, 1543, 1591, 1708], "permittivity_that_each_adds": [0.04, 0.13, 0.01, 0.0, 0.0, 0.57, 0.23, 0.01, 0.01, 0.02, 0.65, 0.09, 0.04, 0.01, 0.04, 0.07, 0.22, 0.61, 1.17, 0.07, 0.08, 0.02, 0.2, 0.59, 0.01, 0.13, 0.17, 0.0, 0.0, 0.03, 0.08, 0.1, 0.01, 0.09, 0.0, 0.1, 0.13, 0.01, 0.0, 0.0], "other_optical_frequencies_cm-1": [197, 220, 355, 601, 789, 880, 905, 1121, 1315, 1458, 1666, 1720], "highest_polar_longitudinal_frequency_cm-1": 1708}, "structure": {"cell": {"a": 7.949, "c": 4.348}, "sites": [["Li", "3e", 0.2955, 0, 0], ["Mg", "3f", 0.6374, 0, 0.5], ["Al", "1b", 0, 0, 0.5], ["Al", "2d", "1/3", "2/3", 0.0034], ["H", "6g", 0.0941, 0.8852, 0.2812], ["H", "6g", 0.127, 0.5461, 0.2294], ["H", "6g", 0.2222, 0.7625, 0.7789]], "relaxed_in": "r²SCAN", "starting_structure": "a calculated one from the Materials Project"}, "ground_state": {"method": "r²SCAN", "program": "dft", "energy_above_hull_meV_per_atom": 0, "magnetic_order": "none"}, "notes_on_the_results": {"notes": ["Of the 5.75 that the ions add to the mean permittivity, 1.17 comes from the vibration at 736 cm⁻¹ (kinetic energy 95% H), 0.65 from that at 345 cm⁻¹ (39% Al, 35% Li and 18% Mg) and 0.61 from that at 656 cm⁻¹ (86% H and 12% Al). The lowest vibration that adds 0.1 or more is at 167 cm⁻¹ (67% Mg and 30% Al), and adds 0.13. The polar vibrations' mean frequency, weighted by what each adds and taken over inverse squares, is 437 cm⁻¹. That leaves out those under 167 cm⁻¹, which together add only 0.04.", "The lowest optical vibration's kinetic energy is 78% Al, and the highest one's 100% H."]}, "run_times": {"this_property": ["r²SCAN DFPT Γ-point phonons, permittivity and Born charges with their ground state (27 atoms, 36 k-points, further k-points of its own for the field's response): 27 s on 16 vCPUs (AMD EPYC)."]}}